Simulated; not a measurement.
{"formula": "Sr2PdPuO6", "space_group": "R-3", "property": "relaxed structure and formation energy", "method": {"name": "r²SCAN+U (U = 1 eV on Pu)", "program": "dft", "known_error": "On 18 oxides and halides of Np and Pu in our tests, each left out of the fit of its elements' energies, it missed measured formation enthalpies by 0.04 eV per atom on average, but, partly against estimated enthalpies, it put some halides 0.05 to 0.27 too low."}, "notes": ["DFT took every step of the relaxation. No distortion of lower symmetry was looked for, except any that an order of spins or orbitals brings, so the crystal may be unstable against one.", "The values with spin–orbit coupling rest on a further run, with no atom moved and the spins started along c. All the others leave it out.", "The hull is built from a list of measured and predicted phases of these elements, in the same method. Most of those were relaxed by a learned potential and then loosely by DFT, which in a few left the potential's cell as it was.", "The energies of the metals with a U, and of O₂, F₂ and Cl₂, each have a shift that is fitted to measured formation enthalpies.", "The density takes Pu's mass number as 244.", "Through its 9 O, Sr shares faces with 1 Pd and 1 Pu, edges with 6 Sr, 3 Pd and 3 Pu, and corners with 6 Sr. Through its 6 O, Pd shares faces with 2 Sr, edges with 6 Sr, and corners with 6 Pu. Through its 6 O, Pu shares faces with 2 Sr, edges with 6 Sr, and corners with 6 Pd.", "Our list of phases has no other structure of this formula, so none was compared.", "The moments on plutonium are the spins alone, without the orbital moment, which opposes the spin and is usually as large or larger. The real moments on plutonium, and their order, may be quite different, or they may vanish.", "Plutonium has no stable isotope, so this crystal is radioactive.", "The formation energy isn't corrected for spin–orbit coupling.", "In our tests on NpO₂ and PuO₂, the gap in r²SCAN+U was 0.9 to 1.4 eV too narrow (against the measured gaps in McCleskey et al., J. Appl. Phys. 113, 013515, 2013).", "With spin–orbit coupling a gap in r²SCAN+U is usually too narrow, so it needn't be nearer the real one than the gap without.", "r²SCAN+U can choose the wrong magnetic order, or give one to a crystal that really has none."], "caution": "Some of these results are doubtful; see the notes after them.", "values": {"formation_energy_eV_per_atom": -2.567, "energy_above_hull_meV_per_atom": 51, "band_gap_eV": 1.08, "gap_is_direct": true, "least_direct_gap_eV": 1.08, "density_g_per_cm3": 7.43, "volume_Å3_per_atom": 13.89, "magnetic_order": "ferromagnetic", "kind_of_order_is_decided_in_this_method": false, "net_moment_μB_per_formula_unit": 4.0, "band_gap_with_spin_orbit_eV": 0.93, "dimensions_of_bonding": 3, "is_polar": false, "nearest_neighbours_Å": {"Pd–O": 2.01, "Pu–O": 2.18, "Sr–O": 2.53}, "neighbours": {"Sr": "9 O (3 at 2.53, 3 at 2.81 and 3 at 3.01 Å) [3 more O at 3.35 Å]", "Pd": "6 O at 2.01 Å [PdO₆ octahedron]", "Pu": "6 O at 2.18 Å [PuO₆ octahedron, angles 87 to 93°]", "O": "1 Pd at 2.01 Å, 1 Pu at 2.18 Å and 3 Sr (1 at 2.53, 1 at 2.81 and 1 at 3.01 Å)"}, "shortest_distances_of_other_pairs_Å": {"Sr–Pd": 3.41, "Sr–Pu": 3.56}, "lowest_mixture_of_other_formulas": [{"formula": "Sr2Pu2O7", "space_group": "P-1", "share_of_atoms": 0.55, "formation_energy_eV_per_atom": -3.25, "structure_is_by_analogy": true}, {"formula": "Sr3Pd2O6", "space_group": "C2/c", "share_of_atoms": 0.275, "formation_energy_eV_per_atom": -2.103, "structure_is_by_analogy": true}, {"formula": "Sr2Pd3O8", "space_group": "C2/m", "share_of_atoms": 0.108, "formation_energy_eV_per_atom": -1.48, "structure_is_from": "Alexandria"}, {"formula": "SrPd3O4", "space_group": "Pm-3n", "share_of_atoms": 0.067, "formation_energy_eV_per_atom": -1.383, "structure_is_from": "the Materials Project"}], "energy_above_that_mixture_meV_per_atom": 51}, "structure": {"cell": {"a": 5.872, "c": 13.959}, "sites": [["Sr", "6c", 0, 0, 0.2446], ["Pd", "3a", 0, 0, 0], ["Pu", "3b", 0, 0, 0.5], ["O", "18f", 0.0175, 0.4385, 0.7486]], "relaxed_in": "r²SCAN+U (U = 1 eV on Pu)", "before_relaxation": {"source": "a calculated one from the Open Quantum Materials Database", "space_group": "P-1", "cell": {"a": 5.755, "b": 5.785, "c": 5.807, "alpha": 60.9, "beta": 61.32, "gamma": 60.46}, "sites": [["Sr", "2i", 0.2566, 0.2491, 0.2367], ["Pd", "1a", 0, 0, 0], ["Pu", "1h", 0.5, 0.5, 0.5], ["O", "2i", 0.15, 0.7691, 0.3271], ["O", "2i", 0.2753, 0.6964, 0.8248], ["O", "2i", 0.2963, 0.1834, 0.7992]]}}, "notes_on_the_results": {"notes": ["The crystal's relaxation began in space group P-1 with 10 atoms in the primitive cell, and ended within 0.03 Å of the higher symmetry of space group R-3.", "Started from a learned potential's guess instead, DFT relaxes the crystal into another form, which isn't clearly lower.", "The formation energy is relative to fcc Sr (ferromagnetic in r²SCAN, unlike the real metal; the moments lower that metal by about 8 meV per Sr atom), fcc Pd (ferromagnetic in r²SCAN, unlike the real metal; the moments lower that metal by about 10 meV per Pd atom), Pu's fitted energy and O₂'s fitted energy.", "The magnetic order is undecided, since the lowest states are too close to rank with confidence.", "The gap depends on the order: in r²SCAN+U and on the same k-points, another state, with opposed spins and no net moment, has a gap that is 0.07 eV wider.", "Occupations of the f shells' natural orbitals, out of 1 for each spin, with U = 1 eV on Pu: Pu, majority 0.99, 0.97 × 2, 0.94, 0.17 × 2, 0.15 and minority 0.13, 0.12 × 2, 0.06 × 3, 0.00. These 5f orbitals are found without spin–orbit coupling, which would mix them, so the real states are combinations of them.", "The electrons with a U may settle in several states, and this is the lowest that a search found in this cell.", "The band gap is direct, at Γ. Both edges of the gap belong to the majority spin. The conduction bands are as low at a point near k = (0, 0.29, 0.53), to within 0.01 eV. Here k is in the reciprocal axes of the conventional cell."]}, "run_times": {"relaxation_and_ground_state": ["The learned potential PET-OMat, first guess at the structure, which DFT may not use (10 atoms): 11 s on 4 vCPUs (AMD EPYC).", "r²SCAN+U single point, 11 runs (10 atoms): from 22 s (48 k-points, spin-polarised, light settings) to 1.7 min (4×4×4 k-mesh, spin-polarised) on 4 vCPUs (Intel Xeon), summing to 10 min.", "r²SCAN+U single point, 15 runs (spin-polarised): from 16 s (20 atoms, 3×3×3 k-mesh, light settings) to 2.6 min (20 atoms, 196 k-points) on 16 vCPUs, summing to 10 min.", "r²SCAN+U search for the lowest filling of the orbitals, 4 runs (spin-polarised, light settings): from 15 s to 2.3 min (both of those: 10 atoms, 3×3×3 k-mesh) on 4 vCPUs (Intel Xeon), summing to 4.1 min.", "r²SCAN+U relaxation, 7 runs (spin-polarised): from 35 s (10 atoms, 48 k-points, 7 steps) to 5.0 min (10 atoms, 150 k-points, 13 steps) on 16 vCPUs, summing to 17 min.", "r²SCAN+U single point with band energies, 2 runs (10 atoms, 392 k-points, spin-polarised): 76 s (bands at 73 k-points) and 1.8 min (bands at 230 k-points) on 16 vCPUs (Intel Xeon).", "r²SCAN+U single point with band energies (10 atoms, 48 k-points, bands at 16 k-points, spin-polarised): 43 s on 4 vCPUs (Intel Xeon).", "r²SCAN+U+SOC single point with band energies, 2 runs (10 atoms, 48 k-points): 59 s (bands at 16 k-points) and 2.5 min (with a search for the band edges over many further k-points) on 16 vCPUs.", "Together these used 10 vCPU-hours."]}}